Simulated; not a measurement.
{"formula": "FeSi2", "space_group": "Cmce", "property": "sound speeds, the Debye temperature, and rough estimates of the thermal conductivity", "method": {"name": "Christoffel's equation for sound, starting from the crystal as relaxed in LDA", "program": "dft", "run_in": "LDA", "by_quantity": ["Debye temperature, longitudinal speed of sound, transverse speed of sound: LDA, from the elastic constants"], "in_general": "The elastic constants, from strained cells in the ground state's own method, give the speeds and the Debye temperature. Cahill's model gives the conductivity of a glass, and Slack's formula a rough one for the crystal, with no scattering calculated and the anharmonicity guessed from Poisson's ratio. In our test on 51 measured crystals, with r²SCAN's elastic constants, Slack's was typically off by a factor of 2.6, either way. The ground state's own program gives the stresses. Our own scripts fit the elastic constants to them, and apply the published formulas."}, "structure": {"cell": {"a": 9.725, "b": 7.65, "c": 7.687}, "sites": [["Fe", "8d", 0.2165, 0, 0], ["Fe", "8f", 0, 0.1928, 0.1881], ["Si", "16g", 0.1264, 0.0442, 0.7271], ["Si", "16g", 0.1282, 0.2267, 0.4507]], "relaxed_in": "LDA", "starting_structure": "a measured one from the Crystallography Open Database"}, "values": {"longitudinal_sound_speed_of_a_polycrystal_in_km/s": 8.68, "shear_sound_speed_of_a_polycrystal_in_km/s": 5.22, "Debye_mean_of_the_sound_speeds_in_km/s": 5.77, "highest_sound_speed_in_any_direction_in_km/s": 9.02, "lowest_sound_speed_in_any_direction_in_km/s": 5.02, "acoustic_impedance_of_a_polycrystal_in_MRayl": 45.2, "Debye_temperature_from_the_elastic_constants_in_K": 752, "least_lattice_thermal_conductivity_at_300_K_by_Cahill's_model_in_W/(m_K)": 1.47, "lattice_thermal_conductivity_at_300_K_by_Slack's_formula_in_W/(m_K)": 25.9}, "notes_on_the_results": {"notes": ["Sound, from the elastic constants by the DFT code's LDA: in a polycrystal 8.68 km/s lengthwise and 5.22 in shear, from a bulk modulus of 203 GPa, a shear modulus of 142 GPa and a density of 5.20 g/cm³. Its acoustic impedance is 45.2 MRayl.", "The three waves' speeds in km/s are 8.43, 5.11 and 5.02 along a; 8.96, 5.37 and 5.11 along b; 8.90, 5.37 and 5.02 along c. Over all directions they range from 5.02 to 9.02.", "Debye temperature: 752 K, from a mean speed of 5.77 km/s, which is over the single crystal's directions and weights the slowest waves most.", "Cahill's model gives 1.47 W/(m K) at 300 K for the conductivity that its lattice would have as a glass, which is roughly the least that it could have.", "Slack's formula gives 26 W/(m K) at 300 K, for 24 atoms in the primitive cell and a Grüneisen parameter of 1.35, which is only guessed from Poisson's ratio, 0.22. No scattering of phonons was calculated."]}, "run_times": {"this_calculation": ["LDA relaxation in a fixed cell for the elastic constants, 6 runs (24 atoms, 192 k-points, 4 steps): 21 to 59 s each on 16 vCPUs, summing to 3.9 min."]}}